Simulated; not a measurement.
{"formula": "YPdGe", "space_group": "Imm2", "property": "vacancy", "of": {"defect": "Ge vacancy", "site": ["Ge", "4d", 0, 0.0944, 0.7044], "charge": 0}, "method": {"name": "r²SCAN supercell, relaxed in a fixed cell", "program": "dft", "known_error": "In 25 pure metals the vacancy's energy was 0.3 eV from the measured one on average and up to 1.1 eV off; no alloy or metallic compound was checked, and of magnetic compounds only two oxides, whose O vacancies were 0.3 and 0.9 eV too high."}, "notes": ["It is in a supercell of 72 atoms that repeats every 11.4 Å.", "In the compound the chemical potential of Ge is at most its element's, and wherever it is lower, the vacancy costs less by as much.", "An element's sites are numbered in the order in which the structure lists them."], "structure": {"cell": {"a": 4.379, "b": 21.073, "c": 7.587}, "sites": [["Y", "2a", 0, 0, 0], ["Y", "2b", 0, 0.5, 0.0838], ["Y", "4d", 0, 0.1665, 0.0839], ["Y", "4d", 0, 0.3327, 0.0083], ["Pd", "4d", 0, 0.0719, 0.3725], ["Pd", "4d", 0, 0.233, 0.7164], ["Pd", "4d", 0, 0.396, 0.3768], ["Ge", "4d", 0, 0.0944, 0.7044], ["Ge", "4d", 0, 0.2647, 0.3872], ["Ge", "4d", 0, 0.4356, 0.7038]], "relaxed_in": "r²SCAN", "starting_structure": "a calculated one from the Materials Project"}, "values": {"formation_energy_with_its_atom_put_in_its_element_eV": 2.58, "the_same_with_no_atom_moved_eV": 2.69, "element_as": "Ge (space group Fd-3m)", "change_of_net_moment_muB": 0.0}, "ground_state": {"method": "r²SCAN", "program": "dft", "energy_above_hull_meV_per_atom": 0, "magnetic_order": "none"}, "notes_on_the_results": {"notes": ["Of the sites that DFT relaxed, the cheapest is Ge1.", "Relaxing moves the nearest atoms: 4 Pd by between 0.03 Å inwards and 0.20 Å outwards; 3 Y by 0.08 Å inwards on average.", "A learned potential (PET-OMat) gave DFT its first guesses, and found no other low minimum by pushing the atoms around this vacancy. Also relaxed: Ge2, 0.07 eV higher (its largest move is Pd's 0.12 Å); Ge3, 0.36 eV higher (its largest move is Ge's 0.18 Å). Part of that comparison is only on the relaxation's coarser k-points."]}, "run_times": {"this_property": ["The learned potential PET-OMat, relaxations of a supercell with a vacancy (71 atoms, 3 defect positions): 54 s on 16 vCPUs (AMD EPYC).", "r²SCAN relaxation in a fixed cell, 4 runs (18 k-points): from 2.6 min (71 atoms, 5 steps) to 3.1 min (72 atoms, 4 steps) on 16 vCPUs (Intel Xeon), summing to 12 min.", "r²SCAN single point, 13 runs: from 19 s (18 atoms, 72 k-points) to 9.9 min (71 atoms, 120 k-points) on 16 vCPUs (Intel Xeon), summing to 49 min.", "Together these used 16 vCPU-hours.", "Its runs, timed or not, include those on the perfect crystal, but not any shared ones behind its element's energy."]}}